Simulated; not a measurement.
{"formula": "Y2Pt3ZnGa4", "space_group": "P-4m2", "property": "relaxed structure and formation energy", "method": {"name": "r²SCAN", "program": "our DFT code", "known_error": "On alloys and other crystals with few anions or none in our tests, it missed measured formation enthalpies by 0.05 eV per atom and volumes by 1.5% on average. Its competing phases and elements may have used any of our builds. Put on one zero, their energies agreed within 0.13 meV per atom in nine of ten, but about one magnetic run in fifty ended in another state."}, "notes": ["A learned potential took the relaxation's first steps, and DFT finished it. No distortion of lower symmetry was looked for, except any that an order of spins or orbitals brings, so the crystal may be unstable against one.", "The values with spin–orbit coupling rest on a further run, with no atom moved. All the others leave it out. In our tests on six compounds, our DFT code and VASP differed by 0.01 eV per atom on average in the coupling's effect on the formation energy.", "The hull is built from a list of measured and predicted phases of these elements, in the same method. Most of those were relaxed by a learned potential and then loosely by DFT, which in a few left the potential's cell as it was.", "In our tests the cohesive energies of 22 transition metals missed by 0.4 eV per atom on average, and a compound carries its elements' errors in proportion.", "The states at the Fermi level are averaged over about 0.1 eV.", "A label such as Pt1 counts that element's sites, in the structure's order.", "The formation energy is relative to hcp Y (ferromagnetic in r²SCAN, unlike the real metal; the moments lower that metal by about 40 meV per Y atom), fcc Pt, hcp Zn and α-Ga.", "Our list of phases has no other structure of this formula, so none was compared."], "values": {"formation_energy_eV_per_atom": -0.929, "energy_above_hull_meV_per_atom": 24, "cohesive_energy_eV_per_atom": 4.74, "band_gap_eV": 0.0, "states_at_fermi_level_per_eV_per_atom": 0.53, "unenhanced_sommerfeld_coefficient_mJ_per_K2_per_mol_of_atoms": 1.24, "density_g_per_cm3": 10.04, "volume_Å3_per_atom": 18.32, "magnetic_order": "none", "formation_energy_with_spin_orbit_eV_per_atom": -0.918, "band_gap_with_spin_orbit_eV": 0.0, "states_at_fermi_level_with_spin_orbit_per_eV_per_atom": 0.51, "dimensions_of_bonding": 3, "is_polar": false, "nearest_neighbours_Å": {"Pt–Ga": 2.44, "Zn–Ga": 2.53, "Y–Pt": 3.16}, "neighbours": {"Y": "6 Pt (4 at 3.16 and 2 at 3.41 Å), 8 Ga (4 at 3.18 and 4 at 3.36 Å) and 2 Zn at 3.41 Å", "Pt1": "4 Ga at 2.53 Å, 4 Zn at 2.93 Å and 4 Y at 3.41 Å [distorted cuboctahedron]", "Pt2": "5 Ga (1 at 2.44 and 4 at 2.53 Å) and 4 Y at 3.16 Å", "Zn": "4 Ga at 2.53 Å, 4 Pt at 2.93 Å and 4 Y at 3.41 Å [distorted cuboctahedron]", "Ga1 and Ga2": "4 Pt at 2.53 Å, 4 Ga at 2.93 Å and 4 Y at 3.36 Å [distorted cuboctahedron]", "Ga3": "3 Pt (1 at 2.44 and 2 at 2.53 Å), 2 Zn at 2.53 Å and 4 Y at 3.18 Å"}, "lowest_mixture_of_other_formulas": [{"formula": "YPtGa2", "space_group": "Cmcm", "share_of_atoms": 0.467, "formation_energy_eV_per_atom": -1.015, "structure_is_by_analogy": true}, {"formula": "Y4Pt7Ga6", "space_group": "Im-3m", "share_of_atoms": 0.283, "formation_energy_eV_per_atom": -1.127, "structure_is_from": "our own calculations"}, {"formula": "PtZn3", "space_group": "I4/mmm", "share_of_atoms": 0.133, "formation_energy_eV_per_atom": -0.441, "structure_is_from": "the Materials Project"}, {"formula": "YPt2Ga4", "space_group": "Pnma", "share_of_atoms": 0.117, "formation_energy_eV_per_atom": -0.869, "structure_is_from": "Alexandria"}], "energy_above_that_mixture_meV_per_atom": 24}, "structure": {"cell": {"a": 4.138, "c": 10.701}, "sites": [["Y", "2g", 0, 0.5, 0.2528], ["Pt", "1a", 0, 0, 0], ["Pt", "2g", 0, 0.5, 0.6361], ["Zn", "1b", 0.5, 0.5, 0], ["Ga", "1c", 0.5, 0.5, 0.5], ["Ga", "1d", 0, 0, 0.5], ["Ga", "2g", 0, 0.5, 0.8645]], "relaxed_in": "r²SCAN", "before_relaxation": {"source": "a calculated one from the Alexandria database", "space_group": "P-4m2", "cell": {"a": 4.167, "c": 10.814}, "sites": [["Y", "2g", 0, 0.5, 0.2533], ["Pt", "1a", 0, 0, 0], ["Pt", "2g", 0, 0.5, 0.637], ["Zn", "1b", 0.5, 0.5, 0], ["Ga", "1c", 0.5, 0.5, 0.5], ["Ga", "1d", 0, 0, 0.5], ["Ga", "2g", 0, 0.5, 0.8647]]}}, "notes_on_the_results": {"notes": ["No lower state came from starting with parallel or opposed spins."]}, "run_times": {"relaxation_and_ground_state": ["The learned potential PET-MAD, first guess at the structure, which DFT may not use (10 atoms): 13 s on 4 vCPUs (AMD EPYC).", "Our DFT code, r²SCAN single point, 8 runs (10 atoms): from 13 s (196 k-points, light settings) to 33 s (196 k-points, spin-polarised, light settings) on 4 vCPUs (AMD EPYC), summing to 2.9 min.", "Our DFT code, r²SCAN single point, 4 runs (20 atoms, spin-polarised, light settings): from 11 s (98 k-points) to 25 s (108 k-points) on 16 vCPUs (AMD EPYC), summing to 82 s.", "Our DFT code, r²SCAN relaxation (10 atoms, 196 k-points, 7 steps): 33 s on 4 vCPUs (AMD EPYC).", "Our DFT code, r²SCAN relaxation (10 atoms, 486 k-points, 5 steps): 17 s on 16 vCPUs (AMD EPYC).", "Our DFT code, r²SCAN single point with band energies (10 atoms, 256 k-points, bands at 126 k-points): 15 s on 16 vCPUs (AMD EPYC).", "Our DFT code, r²SCAN single point with density of states (10 atoms, 147 k-points, 1,176-point k-mesh for the density of states): 33 s on 4 vCPUs (AMD EPYC).", "Our DFT code, r²SCAN+SOC single point with density of states (10 atoms, 147 k-points, 1,176-point k-mesh for the density of states): 33 s on 16 vCPUs (AMD EPYC).", "Together these used 56 vCPU-minutes."]}}